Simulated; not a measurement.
{"formula": "SnO2", "space_group": "P4_2/mnm", "property": "the electronic and static permittivities, Born charges and optical vibrations at Γ", "method": {"name": "the dielectric response, starting from the crystal as relaxed in revPBE+D3", "program": "our DFT code", "run_in": "revPBE+D3", "as_run": ["Our DFT code calculated the response to a field and the vibrations at Γ by perturbation theory in revPBE+D3, for the relaxed crystal."], "by_quantity": ["birefringence: revPBE+D3, of the electrons alone, at long wavelengths; in size", "refractive index: revPBE+D3, of the electrons alone, at long wavelengths"], "in_general": "Perturbation theory gives the electronic permittivity and, except in most magnets, the Born charges. Where it can't take the ground state's functional, another stands in. Harmonic vibrations give the ions' part. Against measurements, r²SCAN's electronic permittivity was typically 5% off (HSE06's 2%), at worst 31% high or 66% low, and the top frequency 3%. Across 120 crystals, r²SCAN's static permittivity was typically 4% off below 20, and 21% above. Our DFT code gives the electrons' response and force constants. A repeat uses VASP. Our own scripts take slopes where runs give only forces or Berry phases, impose symmetry and sum rules, find the modes, and apply Gonze and Lee's formulas.", "caveats": ["In our tests r²SCAN's ε∞ was 7% above measurement in GaAs, but 29% in Cu₂O, whose band edge has d states."]}, "notes": ["Our DFT code calculated the response to a field and the vibrations at Γ by perturbation theory in revPBE+D3, for the relaxed crystal."], "caution": "Some of these results are doubtful; see the notes after them.", "values": {"electronic_permittivity": 4.68, "static_permittivity": 12.7, "refractive_index": 2.163, "birefringence": 0.072, "lowest_optical_vibration_at_Γ_in_cm⁻¹": 89, "highest_vibration_at_Γ_without_the_longitudinal_shift_in_cm⁻¹": 732, "highest_vibration_at_Γ_with_the_longitudinal_shift_in_cm⁻¹": 732}, "structure": {"cell": {"a": 4.793, "c": 3.231}, "sites": [["Sn", "2a", 0, 0, 0], ["O", "4f", 0.306, 0.306, 0]], "relaxed_in": "revPBE+D3", "starting_structure": "a measured one from the Crystallography Open Database"}, "notes_on_the_results": {"notes": ["Electronic permittivity ε∞, with the ions held: 4.57 in the plane of a and b and 4.89 along c, with a mean of 4.68. Well below the gap and above the vibrations, the mean gives a refractive index of 2.163, and the birefringence is 0.072, with the higher index for a field along c. In revPBE+D3, whose gaps are usually too narrow, the least direct gap is only 0.89 eV, so the index and the figures that follow from it may be too large. In our tests r²SCAN's ε∞ was 7% above measurement in GaAs, but 29% in Cu₂O, whose band edge has d states.", "Born charges in e, as means over directions: Sn +4.30 (principal values +3.65, +4.57 and +4.67), O −2.15 (principal values −2.86, −2.29 and −1.31).", "Static permittivity, with the ions free and the cell held: 13.7 in the plane of a and b and 10.6 along c, with a mean of 12.7. Of the 8.00 that the ions add to the mean, 4.20 comes from the vibration at 217 cm⁻¹ (kinetic energy 81% O and 19% Sn), 1.89 from that at 440 cm⁻¹ (79% O and 21% Sn) and 1.32 from that at 574 cm⁻¹ (92% O). The polar vibrations' mean frequency, weighted by what each adds and taken over inverse squares, is 269 cm⁻¹.", "Optical vibrations at Γ, without the longitudinal shift, in cm⁻¹: 89, 141, 217* (×2), 270* (×2), 346, 440*, 449 (×2), 542, 574* (×2), 604, 732. Those marked * are infrared-active. The lowest one's kinetic energy is 100% O, and the highest one's 100% O. With the field that a long polar wave brings, the polar vibrations reach 709 cm⁻¹ at most, so the highest frequency is still the 732 of one that isn't polar."], "on_the_method": {"caveats": ["In revPBE+D3, whose gaps are usually too narrow, the least direct gap is only 0.89 eV, so the index and the figures that follow from it may be too large."]}}, "run_times": {"this_calculation": ["Our DFT code, revPBE+D3 DFPT Γ-point phonons, permittivity and Born charges with their ground state (6 atoms, 300 k-points, 1,200-point k-mesh for the field's response in a reduced basis): 77 s on 4 vCPUs (Intel Xeon)."]}}